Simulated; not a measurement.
{"formula": "Ba3GeO", "space_group": "Pnma", "property": "a calculation that gave no result", "of": {"calculation": "a search for hops corrected in HSE06", "settings": {"ion": "Ba", "by": "interstitial", "directions": 1}}, "method": {"name": "a search for hops corrected in HSE06, for the crystal as relaxed in r²SCAN+rVV10", "program": "dft"}, "caution": "The crystal's structure or ground state is in some doubt; see the notes after the results.", "structure": {"cell": {"a": 7.58, "b": 10.705, "c": 7.511}, "sites": [["Ba", "4c", 0.0148, 0.25, 0.073], ["Ba", "8d", 0.217, 0.0379, 0.7162], ["Ge", "4c", 0.4706, 0.25, 0.9902], ["O", "4a", 0, 0, 0]], "relaxed_in": "r²SCAN+rVV10", "starting_structure": "a calculated one from the Materials Project"}, "ground_state": {"method": "r²SCAN+rVV10", "program": "dft", "energy_above_hull_meV_per_atom": 0, "magnetic_order": "none"}, "notes_on_the_results": {"notes": ["No barrier is given for interstitial Ba, since one candidate hop's saddle wasn't reached or wasn't sought, and the learned potential's rough energy halfway along it leaves open that this hop gives a lower path. The search ran in the learned potential PET-MAD, in a supercell of 80 atoms that repeats every 15.0 Å, with the crystal's lattice held. The interstitial is made by adding Ba²⁺, against a uniform background charge. The lattice is r²SCAN+rVV10's, and HSE06's own could give another barrier. Nothing is added to HSE06 for the dispersion forces that the ground state's method has. r²SCAN+rVV10 by the DFT code ran first, and put the saddle that seems to limit the path at 0.05 eV, with no correction for the cell's size. That isn't HSE06's value. As the potential relaxes it, without DFT, the interstitial can rest in several forms. Form A is a pair of Ba atoms 3.06 Å apart that share one Ba1 site. Form B, which is as low, is at (0.23, 0.14, 0.27), with 2 O at 2.75 Å and 2 Ge at 3.12 to 3.15 Å. Form C, which is 0.03 eV higher, is a pair of Ba atoms 3.02 Å apart that share one Ba1 site. Form D, which is 0.04 eV higher, is at (0.11, 0.00, 0.39), with 2 O at 2.66 to 2.76 Å and 2 Ge at 3.15 Å. In HSE06, with the potential's correction for the cell's size, form D is the lowest, and form B is 0.03 eV higher, form A is 0.03 eV higher and form C is 0.09 eV higher. Energies are counted from the interstitial's lowest form, and the potential's values, with the same correction for the cell's size, are in brackets. Those values, all of the potential's other figures below and the lengths of the hops come from structures that the potential relaxed and DFT didn't. The potential's figures are counted from its own lowest form, which it puts 0.05 eV below the one that is lowest in HSE06. The interstitial's hop calculated in HSE06 is one from form D to form D, in which 2 atoms move together, by 2.63 and 1.87 Å, with its saddle at 0.00 eV (0.14). The potential's own energies, on structures that it relaxed and DFT didn't, give 0.14 eV. Taken as they stand, DFT's give a path along c at 0.00 eV, which includes −0.02 eV for the cell's size, from structures that the potential relaxed and DFT didn't. That figure fails a check, so it may be far off, and doesn't count as a value. In the supercell the potential has 0.15 eV for the saddle that limits its own easiest path, and on the same structures, with no atom moved, a second potential, PET-OMat, has 0.02 eV.", "The remaining notes are on the crystal's structure and ground state.", "In r²SCAN+rVV10, a gap as narrow as this crystal's is often half the real one, or less."]}, "run_times": {"this_calculation": ["HSE06 single point (20 atoms, 8 k-points): 20 s on 16 vCPUs (AMD EPYC).", "HSE06 single point, 5 runs (81 atoms, 4 k-points, charged cell): 2.0 to 2.7 min each on 32 vCPUs (AMD EPYC), summing to 12 min.", "r²SCAN+rVV10 single point (20 atoms, 8 k-points): 16 s on 4 vCPUs (AMD EPYC).", "r²SCAN+rVV10 single point, 10 runs (81 atoms, 4 k-points, charged cell): 26 to 37 s each on 16 vCPUs (AMD EPYC), summing to 5.4 min.", "The learned potential PET-MAD, relaxations and nudged elastic bands for an interstitial's hops, then single points of the smaller cell in PET-OMat (81 atoms, at least 11 paths, minima and saddles relaxed again with 321 atoms): 17 min on 16 vCPUs (AMD EPYC).", "The learned potential PET-MAD, finite-difference Hessian to precondition DFT's steps, 5 runs (81 atoms): 51 to 63 s each on 4 vCPUs (Intel Xeon), summing to 4.7 min.", "Together these used 13 vCPU-hours."]}}